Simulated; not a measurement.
{"formula": "C13H15ClMoO3", "space_group": "P-1", "property": "relaxed structure and formation energy", "method": {"name": "r²SCAN+rVV10", "program": "dft", "known_error": "On molecular and organic crystals with hydrogen in our tests, none with a Hubbard U, it put 14 formation energies 0.1 eV per atom below their measured enthalpies, and made volumes 5% too small, on average. Its competing phases and elements may have used any of our builds. Put on one zero, their energies agreed within 0.13 meV per atom in nine of ten, but about one magnetic run in fifty ended in another state."}, "notes": ["The hull is built from a list of measured and predicted phases of these elements, in the same method. Most of those were relaxed by a learned potential and then loosely by DFT, which in a few left the potential's cell as it was.", "In our tests the cohesive energies of 22 transition metals missed by 0.4 eV per atom on average, and a compound carries its elements' errors in proportion.", "The formation energy leaves out zero-point energy, which matters with so much hydrogen.", "The cohesive energy is relative to free atoms, and not to free molecules.", "An organic compound can lie far above the hull and still keep, since its bonds change only over high barriers.", "The groups are judged by their atoms' distances, and leave out bonds to metals.", "A label such as H1 counts that element's sites, in the structure's order.", "The formation energy is relative to bcc Mo, H₂ molecules, graphite, O₂ molecules and Cl₂ molecules.", "Our list of phases has no other structure of this formula, so none was compared.", "In a crystal of molecules, the gap in r²SCAN+rVV10 was typically 35 to 45% narrower than by G₀W₀ in our tests."], "structure": {"cell": {"a": 6.666, "b": 8.034, "c": 14.298, "alpha": 101, "beta": 93.98, "gamma": 114.25}, "sites": [["Mo", "2i", 0.0705, 0.0572, 0.2622], ["H", "2i", -0.0031, 0.606, 0.1196], ["H", "2i", 0.0374, 0.7409, 0.032], ["H", "2i", 0.1236, 0.6092, 0.2711], ["H", "2i", 0.2168, 0.7626, 0.3878], ["H", "2i", 0.2355, 0.6604, 0.0645], ["H", "2i", 0.23, 0.0273, 0.0062], ["H", "2i", 0.2628, 0.5556, 0.7601], ["H", "2i", 0.3341, 0.2657, 0.0711], ["H", "2i", 0.3249, 0.8581, 0.5649], ["H", "2i", 0.4083, 0.7185, 0.3206], ["H", "2i", 0.412, 0.0929, 0.47], ["H", "2i", 0.3833, 0.5155, 0.6568], ["H", "2i", 0.4232, 0.6839, 0.5492], ["H", "2i", 0.5201, 0.1639, 0.0459], ["H", "2i", 0.4874, 0.4716, 0.2279], ["C", "2i", 0.0621, 0.0757, 0.6396], ["C", "2i", 0.0717, 0.2674, 0.3633], ["C", "2i", 0.121, 0.7159, 0.0924], ["C", "2i", 0.2283, 0.1323, 0.8107], ["C", "2i", 0.2447, 0.892, 0.1702], ["C", "2i", 0.2563, 0.7398, 0.3151], ["C", "2i", 0.2944, 0.9022, 0.2711], ["C", "2i", 0.3441, 0.0786, 0.1578], ["C", "2i", 0.3548, 0.1364, 0.065], ["C", "2i", 0.4233, 0.0965, 0.3206], ["C", "2i", 0.4208, 0.5866, 0.7331], ["C", "2i", 0.4495, 0.2063, 0.2509], ["C", "2i", 0.4742, 0.8342, 0.5753], ["O", "2i", 0.0865, 0.392, 0.4228], ["O", "2i", 0.1443, 0.1557, 0.5831], ["O", "2i", 0.3897, 0.2523, 0.8562], ["Cl", "2i", 0.0206, 0.7503, 0.8388]], "relaxed_in": "r²SCAN+rVV10", "before_relaxation": {"source": "a measured one from the Crystallography Open Database", "space_group": "P-1", "cell": {"a": 6.802, "b": 8.164, "c": 14.697, "alpha": 102.77, "beta": 94.08, "gamma": 113.99}, "sites": [["Mo", "2i", 0.0659, 0.0606, 0.2607], ["H", "2i", 0.0156, 0.6267, 0.113], ["H", "2i", 0.0563, 0.748, 0.0383], ["H", "2i", 0.1286, 0.6321, 0.2645], ["H", "2i", 0.1963, 0.7679, 0.3697], ["H", "2i", 0.2343, 0.6796, 0.0688], ["H", "2i", 0.2375, 0.0359, 0.0203], ["H", "2i", 0.2866, 0.5596, 0.7414], ["H", "2i", 0.3157, 0.2486, 0.0788], ["H", "2i", 0.3506, 0.8384, 0.5676], ["H", "2i", 0.3779, 0.7289, 0.3177], ["H", "2i", 0.411, 0.0923, 0.4599], ["H", "2i", 0.413, 0.5264, 0.6565], ["H", "2i", 0.466, 0.7008, 0.5507], ["H", "2i", 0.4927, 0.17, 0.0564], ["H", "2i", 0.4944, 0.4656, 0.2386], ["C", "2i", 0.0723, 0.0682, 0.6417], ["C", "2i", 0.0766, 0.2816, 0.3659], ["C", "2i", 0.1266, 0.723, 0.0907], ["C", "2i", 0.234, 0.1411, 0.8166], ["C", "2i", 0.2395, 0.8988, 0.1708], ["C", "2i", 0.2435, 0.7451, 0.3086], ["C", "2i", 0.2859, 0.9079, 0.2689], ["C", "2i", 0.3347, 0.0839, 0.1626], ["C", "2i", 0.3461, 0.1394, 0.0716], ["C", "2i", 0.4081, 0.1001, 0.3215], ["C", "2i", 0.4307, 0.5851, 0.7242], ["C", "2i", 0.4361, 0.2084, 0.2552], ["C", "2i", 0.4906, 0.8307, 0.5753], ["O", "2i", 0.0903, 0.3921, 0.4185], ["O", "2i", 0.1476, 0.1383, 0.5899], ["O", "2i", 0.3781, 0.2457, 0.8575], ["Cl", "2i", 0.0338, 0.7576, 0.8364]]}}, "values": {"formation_energy_eV_per_atom": -0.29, "energy_above_hull_meV_per_atom": 171, "cohesive_energy_eV_per_atom": 4.87, "band_gap_eV": 2.48, "gap_is_direct": true, "least_direct_gap_eV": 2.48, "density_g_per_cm3": 1.72, "volume_Å3_per_atom": 10.24, "magnetic_order": "none", "covalent_groups_of_non_metals_per_formula_unit": {"C10H15": 1, "CO": 3}, "dimensions_of_bonding": 0, "is_polar": false, "nearest_neighbours_Å": {"H–C": 1.09, "C–O": 1.15, "C–C": 1.42, "Mo–C": 1.97, "Mo–Cl": 2.52}, "neighbours": {"Mo": "8 C (3 at 1.97 to 2.00 and 5 at 2.31 to 2.41 Å) and 1 Cl at 2.52 Å", "H1, H2, H3, H4, H5, H6, H7, H8, H9, H10, H11, H12, H13, H14 and H15": "1 C at 1.09 to 1.10 Å", "C1, C2 and C4": "1 O at 1.15 to 1.16 Å and 1 Mo at 1.97 to 2.00 Å (O–C–Mo 173 to 179°)", "C3, C6, C9, C11 and C13": "3 H at 1.09 to 1.10 Å and 1 C at 1.48 to 1.49 Å", "C5, C7, C8, C10 and C12": "3 C at 1.42 to 1.49 Å and 1 Mo at 2.31 to 2.41 Å", "O1, O2 and O3": "1 C at 1.15 to 1.16 Å", "Cl": "1 Mo at 2.52 Å"}, "lowest_mixture_of_other_formulas": [{"formula": "CH4", "space_group": "I-43m", "share_of_atoms": 0.448, "formation_energy_eV_per_atom": -0.258, "structure_is_from": "the Materials Project"}, {"formula": "C", "share_of_atoms": 0.304}, {"formula": "(H3O)Cl·2H2O", "space_group": "Cc", "share_of_atoms": 0.151, "formation_energy_eV_per_atom": -1.036, "structure_is_from": "the Materials Project"}, {"formula": "MoO2", "space_group": "P2_1/c", "share_of_atoms": 0.074, "formation_energy_eV_per_atom": -2.156, "structure_is_from": "the Materials Project"}, {"formula": "MoCl3", "space_group": "C2/m", "share_of_atoms": 0.022, "formation_energy_eV_per_atom": -1.265, "structure_is_from": "the Materials Project"}], "energy_above_that_mixture_meV_per_atom": 171}, "measured": ["Measured at 150 K: a = 6.802 Å, b = 8.164 Å, c = 14.697 Å, α = 102.77°, β = 94.08° and γ = 113.99° (Grubba et al., Dalton transactions, 2016; COD 7038196). The relaxed volume is 5.5% smaller. In the measured cell, the relaxed fractional coordinates put every atom but H within 0.20 Å of its measured place, and every H within 0.33 Å. A measured place of H is often rough, above all where it was found with X-rays, which hardly see H and put it too near the atom that it is bonded to. One C atom's nearest neighbours in the measured crystal include O at 1.02 Å, and in the relaxed one those two lie 1.15 Å apart."], "notes_on_the_results": {"notes": ["DFT reaches this structure both by itself and after a learned potential has taken the relaxation's first steps. No distortion of lower symmetry was looked for, except any that an order of spins or orbitals brings, so the crystal may be unstable against one.", "Its volume ends 5% smaller than in the measured structure from which it began. The calculation leaves out thermal and zero-point expansion.", "The strongest bonds, judged by their lengths, form separate MoH₁₅C₁₃O₃Cl groups, and the shortest contact between those is H–H at 2.32 Å. Between atoms other than H it is O–O at 2.96 Å.", "No moments survive from a start with parallel spins.", "The band gap is direct, at a point near k = (0, 0.22, −0.56). The valence bands are as high at the zone-boundary point k = (0, 0, 0.5), to within 0.01 eV. The conduction bands are as low at the zone-boundary point k = (0, 0.5, −0.5), to within 0.01 eV. Here k is in the reciprocal axes of the conventional cell."]}, "run_times": {"relaxation_and_ground_state": ["The learned potential PET-MAD, first guess at the structure, which DFT may not use (66 atoms): 62 s on 4 vCPUs (AMD EPYC).", "r²SCAN+rVV10 single point, 2 runs (66 atoms, 18 k-points, spin-polarised): 16 to 19 s each on 16 vCPUs.", "r²SCAN+rVV10 relaxation, 4 runs (66 atoms): from 12 s (18 k-points, 2 steps) to 49 s (18 k-points, 17 steps) on 16 vCPUs, summing to 2.0 min.", "r²SCAN+rVV10 single point with band energies, 2 runs (66 atoms, 18 k-points): 20 s (bands at 47 k-points) and 24 s (bands at 67 k-points) on 16 vCPUs (AMD EPYC).", "Together these used 57 vCPU-minutes."]}}